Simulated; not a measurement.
{"formula": "CaBi2S4", "space_group": "Cmcm", "property": "relaxed structure and formation energy", "method": {"name": "r²SCAN+rVV10", "program": "dft"}, "notes": ["A learned potential took the relaxation's first steps, and DFT finished it. No distortion of lower symmetry was looked for, except any that an order of spins or orbitals brings, so the crystal may be unstable against one.", "The values with spin–orbit coupling rest on a further run, with no atom moved. All the others leave it out. In our tests on four compounds of Pb, formation energies lay 0.12 eV per atom below measured enthalpies on average without the coupling, and 0.03 below with it.", "The hull is built from a list of measured and predicted phases of these elements, in the same method. Most of those were relaxed by a learned potential and then loosely by DFT, which in a few left the potential's cell as it was.", "Without spin–orbit coupling, which lowers free atoms of Tl, Pb, Bi and Po, the cohesive energy is too high.", "A label such as S1 counts that element's sites, in the structure's order.", "The formation energy is relative to fcc Ca, rhombohedral Bi and orthorhombic S₈.", "Our list of phases has no other structure of this formula, so none was compared.", "Without spin–orbit coupling, the gap in r²SCAN+rVV10 of a compound of Pb, Bi or Po can be far wider than the real one, as it is in PbTe and Bi₂Te₃.", "With spin–orbit coupling a gap in r²SCAN+rVV10 is usually too narrow, so it needn't be nearer the real one than the gap without."], "structure": {"cell": {"a": 3.94, "b": 13.119, "c": 13.495}, "sites": [["Ca", "4c", 0, 0.1151, 0.25], ["Bi", "8f", 0, 0.366, 0.0739], ["S", "4a", 0, 0, 0], ["S", "4c", 0, 0.4659, 0.25], ["S", "8f", 0, 0.2766, 0.6217]], "relaxed_in": "r²SCAN+rVV10", "before_relaxation": {"source": "a calculated one from the Alexandria database", "space_group": "Cmcm", "cell": {"a": 3.978, "b": 13.247, "c": 13.627}, "sites": [["Ca", "4c", 0, 0.1143, 0.25], ["Bi", "8f", 0, 0.3663, 0.0737], ["S", "4a", 0, 0, 0], ["S", "4c", 0, 0.4671, 0.25], ["S", "8f", 0, 0.2762, 0.6208]]}}, "values": {"formation_energy_eV_per_atom": -0.985, "energy_above_hull_meV_per_atom": 49, "cohesive_energy_eV_per_atom": 3.79, "band_gap_eV": 1.4, "gap_is_direct": false, "least_direct_gap_eV": 1.44, "density_g_per_cm3": 5.58, "volume_Å3_per_atom": 24.92, "magnetic_order": "none", "formation_energy_with_spin_orbit_eV_per_atom": -0.886, "band_gap_with_spin_orbit_eV": 0.54, "least_direct_gap_with_spin_orbit_eV": 0.57, "dimensions_of_bonding": 3, "is_polar": false, "nearest_neighbours_Å": {"Bi–S": 2.71, "Ca–S": 2.78}, "neighbours": {"Ca": "8 S (2 at 2.78, 4 at 2.98 and 2 at 3.70 Å)", "Bi": "6 S at 2.71 to 2.89 Å [BiS₆ octahedron, angles 86 to 97°]", "S1": "4 Bi at 2.82 Å and 2 Ca at 3.70 Å", "S2": "2 Bi at 2.71 Å and 2 Ca at 2.78 Å", "S3": "3 Bi (2 at 2.79 and 1 at 2.89 Å) and 2 Ca at 2.98 Å"}, "shortest_distances_of_other_pairs_Å": {"Ca–Ca": 3.94, "Bi–Bi": 3.94}, "lowest_mixture_of_other_formulas": [{"formula": "Bi2S3", "space_group": "Pnma", "share_of_atoms": 0.714, "formation_energy_eV_per_atom": -0.454, "structure_is_from": "the Materials Project"}, {"formula": "CaS", "space_group": "Fm-3m", "share_of_atoms": 0.286, "formation_energy_eV_per_atom": -2.485, "structure_is_from": "the Materials Project"}], "energy_above_that_mixture_meV_per_atom": 49}, "notes_on_the_results": {"notes": ["Through its 8 S, Ca shares faces with 2 Ca, edges with 10 Bi, and corners with 2 Ca and 4 Bi. Through its 6 S, Bi shares edges with 5 Ca and 5 Bi, and corners with 2 Ca and 3 Bi (Bi–S–Bi 122 to 180°).", "No moments survive from a start with parallel spins.", "The band gap is indirect, from a point near k = (0.1, 0, 0) to the zone-boundary point k = (0, 1, 0). The least direct gap lies at the zone-boundary point k = (0, 1, 0). Here k is in the reciprocal axes of the conventional cell."], "on_the_method": {"known_error": "On compounds with a large volume per atom in our tests, it missed measured formation enthalpies by 0.06 eV per atom and volumes by 1.7% on average. Its competing phases and elements may have used any of our builds. Put on one zero, their energies agreed within 0.13 meV per atom in nine of ten, but about one magnetic run in fifty ended in another state."}}, "run_times": {"relaxation_and_ground_state": ["The learned potential PET-MAD, first guess at the structure, which DFT may not use (14 atoms): 12 s on 4 vCPUs (AMD EPYC).", "r²SCAN+rVV10 single point, 2 runs (14 atoms, 24 k-points): 11 s and 13 s (spin-polarised) on 4 vCPUs (AMD EPYC).", "r²SCAN+rVV10 single point (14 atoms, 180 k-points): 8 s on 16 vCPUs (AMD EPYC).", "r²SCAN+rVV10 relaxation (14 atoms, 24 k-points, 6 steps): 20 s on 4 vCPUs (AMD EPYC).", "r²SCAN+rVV10 single point with band energies (14 atoms, 24 k-points, bands at 83 k-points): 9 s on 16 vCPUs (AMD EPYC).", "r²SCAN+rVV10 single point with band energies, 3 runs (14 atoms, 24 k-points): from 14 s (bands at 14 k-points) to 17 s (bands at 19 k-points) on 4 vCPUs (AMD EPYC), summing to 46 s.", "r²SCAN+rVV10+SOC single point with band energies, 2 runs (14 atoms, 24 k-points): 12 s (bands at 10 k-points) and 15 s (with a search for the band edges over many further k-points) on 16 vCPUs (AMD EPYC).", "Together these used 19 vCPU-minutes."]}}